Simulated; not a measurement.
{"formula": "Ba2SrMoO6", "space_group": "P2_1/c", "property": "Bader charges", "method": {"name": "r²SCAN, with Bader's analysis of the density", "program": "our DFT code", "known_error": "In our tests on over 100 crystals, our DFT code's and VASP's mean charges of an element differed by 0.01 e in the median, and by about 0.3 e at most, in perchlorates, where our DFT code's match a calculation with all the electrons."}, "notes": ["A Bader charge is not an oxidation state: in a salt it's usually smaller, and in an alloy it also counts how the atoms share the space.", "Our own script averages the atoms' charges, and gives any maximum of the density on a bond between two like atoms of a non-metal or metalloid to those atoms.", "The remaining notes are on the crystal's structure and ground state.", "The gap in r²SCAN is typically 20 to 30% too narrow, by our tests."], "values": {"mean_charges_e": {"Ba": 1.6, "Sr": 1.58, "Mo": 2.89, "O": -1.28}, "mean_basin_volumes_Å3": {"Ba": 23.7, "Sr": 15.5, "Mo": 8.4, "O": 14.4}}, "structure": {"cell": {"a": 6.102, "b": 6.048, "c": 10.448, "beta": 125.04}, "sites": [["Ba", "4e", 0.2572, 0.0186, 0.7512], ["Sr", "2a", 0, 0, 0], ["Mo", "2d", 0.5, 0, 0.5], ["O", "4e", 0.2116, 0.0118, 0.2812], ["O", "4e", 0.298, 0.7023, 0.0367], ["O", "4e", 0.343, 0.2446, 0.5393]], "relaxed_in": "r²SCAN", "starting_structure": "a calculated one from the Alexandria database"}, "ground_state": {"method": "r²SCAN", "program": "our DFT code", "energy_above_hull_meV_per_atom": 0, "magnetic_order": "none"}, "run_times": {"this_property": ["Our DFT code, r²SCAN single point with Bader charges (20 atoms, 108 k-points): 12 s on 16 vCPUs (AMD EPYC)."]}}